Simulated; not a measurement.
{"property": "structure and energy of a dislocation's core", "host": "Ta", "host_structure": "bcc", "dislocation": "1/2⟨111⟩ screw dislocation", "burgers_vector": "1/2⟨111⟩, 2.84 Å long", "line": "⟨111⟩", "series": "The 1/2⟨111⟩ screw dislocation by host and by form, and the dislocations of Ta.", "cell": "A periodic cell of 231 atoms, 2.8 Å long along the line, has two straight dislocations of opposite sign. Each lies 25 Å from the nearest other, and the cell was strained to cancel its mean normal stresses across the line, which leaves shear stresses of up to 0.1 GPa.", "method": "Plane-wave PAW DFT, at 0 K, with no vibrations or spin–orbit coupling. Every run has a cutoff of 330 eV (the middle of its fade, and below the program's default for many elements), with the DFT code's larger frozen core for Ta, and Gaussian smearing of 0.25 eV. PBEsol relaxed the structures, at its own lattice. The values in r²SCAN and RPBE are single points on those, scaled to each one's own volume. Each supercell's energy follows the DFT code's search for lower electronic states, magnetic ones included. Forces are under 0.005 eV/Å on a 1×1×6 k-mesh that is shifted by a quarter step. The final energies are on nine shifted meshes, of 1×1×14 in PBEsol, r²SCAN and RPBE. Their mean stands for one with 3×3 points across the line, and twice as many along it as each has.", "search": "Classical potentials, fitted to other crystals of this sort or to this one, relaxed 120 starts from elasticity. DFT relaxed 2 of their lowest results. Only neutral cells of this period were tried.", "definition": "Energies are for each Å of one dislocation, as the mean of the two. The excess is over the same atoms in the perfect crystal, and depends on this cell. The core's energy is that less the array's anisotropic elastic energy, such that a lone dipole of width d along x has 2 E_core + 2 K ln(d/b). So it depends on the choice of b as the core's radius. The excess volume is the cell's over the crystal's for the same atoms, at the crystal's length along the line. It includes the change that would cancel the final meshes' mean normal stresses across the line, by linear elasticity.", "known_errors": "Three cores were compared with electron micrographs, within a check that failed on semiconductors. r²SCAN makes Al's Lomer core compact, as seen. In PBEsol, Ti's prismatic edge is 7% too narrow, and the partials of Al's 60° dislocation are 24% too far apart (18–36% by other fits, with 30% allowed). Energies, bond lengths and all other cores, including every bcc one, are unchecked. In 24 cores of bcc metals, a cell with about a third fewer atoms changed the core's energy by 0.02 eV/Å (4%) on average. Those tests of size had coarser k-meshes. The structure and its widths are from the relaxation's coarse mesh. In 58 tests of r²SCAN, PBEsol and RPBE on small cells, these settings gave forces within 0.5% of those at 600 eV with the default cores.", "excess_energy_eV_per_ang": {"PBEsol": 0.61, "r²SCAN": 0.59, "RPBE": 0.558}, "agreement": "They span 0.052 eV/Å, or 9% of their mean size.", "in_PBEsol": {"core_energy_eV_per_ang": 0.199, "elastic_energy_eV_per_ang": 0.411, "prefactor_K_eV_per_ang": 0.253, "excess_volume_ang3_per_ang": 1.5, "crystal": {"lattice_ang": {"a": 3.282}, "stiffness_GPa": {"C11": 284, "C12": 166, "C44": 74}}}, "structure_in_PBEsol": {"about": "z is along the line, and y normal to {110}. The atoms nearest to a core are given as element, x, y and z in Å from its middle, and Löwdin charge in e (less the cell's mean).", "cell_ang": [[28.17, -25.55, 1.42], [28.17, 25.55, -1.42], [0.0, 0.0, 2.84]], "one of the two cores": {"atoms_unlike_the_crystal's_by_common_neighbour_analysis_in_2.84_ang_of_line": {"other": 3}, "least_and_greatest_Voronoi_volume_percent_over_the_crystal's": [-0.3, 2.4], "atoms": ["Ta -0.02 1.50 1.18 0.00", "Ta 1.33 -0.84 2.13 0.00", "Ta -1.37 -0.84 0.23 0.00", "Ta 2.73 1.52 1.64 -0.01", "Ta -2.77 1.52 0.72 -0.01", "Ta -0.02 -3.23 2.60 -0.01", "Ta 1.34 3.81 0.05 0.01", "Ta -1.38 3.81 2.31 0.01", "Ta 4.01 -0.83 0.40 0.01", "Ta -4.06 -0.83 1.96 0.01", "Ta 2.66 -3.18 1.01 0.01", "Ta -2.70 -3.18 1.35 0.01"]}}, "run_times": ["PBEsol relaxations of a clean dipole's atoms and cell, in the DFT code, 2 runs (231 atoms): 78 to 91 s each on one H200.", "PBEsol single point of a clean dipole, with a search for lower electronic states, in the DFT code, 9 runs (231 atoms): 48 to 59 s each on one H100.", "r²SCAN single point of a clean dipole, with a search for lower electronic states, in the DFT code, 8 runs (231 atoms): 78 to 95 s each on one H100.", "r²SCAN single point of a clean dipole, with a search for lower electronic states, in the DFT code (231 atoms): 1,599 s on 32 vCPUs (AMD EPYC).", "RPBE single point of a clean dipole, with a search for lower electronic states, in the DFT code, 8 runs (231 atoms): 48 to 60 s each on one H100.", "RPBE single point of a clean dipole, with a search for lower electronic states, in the DFT code (231 atoms): 1,219 s on 32 vCPUs (Intel Xeon)."]}